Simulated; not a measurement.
{"formula": "HfTe3", "space_group": "P2_1/m", "property": "dilute substitutional solute", "of": {"solute": "Si"}, "method": {"name": "r²SCAN+rVV10 supercell, relaxed in a fixed cell and corrected for its strain", "program": "dft", "known_error": "In pure non-magnetic metals, plain r²SCAN missed 22 measured heats of solution by 0.13 eV on average and up to 0.5, 32 changes of volume by 0.6 Å³ and up to 3.8, with transition metals' the worst, and 18 bindings with a vacancy by 0.07 eV and up to 0.2, and all three heats at saturation were 0.3 to 0.7 eV too high; no compound was checked."}, "notes": ["One atom of Si took the place of one of Hf or Te in a supercell of 48 atoms that repeats every 11.0 Å, and the atoms were relaxed in the fixed cell. Each of four unlike sites was calculated.", "An element's sites are numbered in the order in which the structure lists them.", "The values leave out spin–orbit coupling."], "values": {"replaces": "Hf", "heat_of_solution_from_its_element_eV": 1.2, "chemical_potential_of_the_replaced_atom_for_that_heat_from_its_element_eV": -2.89, "heat_of_solution_at_saturation_eV": 1.41, "change_of_volume_Å3_per_solute_atom": 8.2}, "structure": {"cell": {"a": 5.891, "b": 3.918, "c": 10.19, "beta": 98.04}, "sites": [["Hf", "2e", 0.2103, 0.25, 0.3334], ["Te", "2e", 0.0718, 0.25, 0.8291], ["Te", "2e", 0.5927, 0.25, 0.8346], ["Te", "2e", 0.7367, 0.25, 0.4487]], "relaxed_in": "r²SCAN+rVV10", "starting_structure": "a calculated one from the Materials Project"}, "ground_state": {"method": "r²SCAN+rVV10", "program": "dft", "energy_above_hull_meV_per_atom": 13, "magnetic_order": "none"}, "notes_on_the_results": {"notes": ["Its heat of solution on Hf is 1.20 eV, counted from Si (space group Fd-3m). That is for the growth of the host that favours the solute most, with a chemical potential, counted from the element at 0 K, of −2.89 eV for Hf, in equilibrium with solid HfTe₅ from the Materials Project and solid HfTe₂ from the Materials Project. The heat would be 1.78 eV on Te2, 1.92 eV on Te1 and 2.00 eV on Te3, in the growth that favours each. At saturation the heat on Hf is 1.41 eV, with chemical potentials, counted from the elements at 0 K, of −0.20 eV for Si and −2.89 eV for Hf, in equilibrium with solid HfTe₅ from the Materials Project, solid HfTe₂ from the Materials Project and solid Si₂Te₃ from our own calculations. That heat depends on how stable solid Si₂Te₃ really is, for which only a predicted structure was used. The higher the heat at saturation, the less dissolves.", "With the Si on Hf, relaxing moves the nearest atoms: 8 Te by between 0.27 Å inwards and 0.33 Å outwards. The Si ends 0.98 Å off the site, and as nearest neighbours has 5 Te at 2.54 to 2.71 Å. By the cell's stress and the host's bulk modulus, each atom of Si would swell the crystal by 8.2 Å³, or 28% of a mean atom's volume. This state has no moments, and no run started with one on the solute.", "On Te2 the Si would change the volume by −5.0 Å³, ends 1.52 Å off the site, and has 3 Te at 2.65 Å and 2 Hf at 2.98 Å. On Te1 it would change the volume by −7.4 Å³, ends 0.78 Å off the site, and has 4 Te at 2.65 to 3.14 Å and 2 Hf at 2.76 Å. On Te3 it would change the volume by +0.0 Å³, ends 1.10 Å off the site, and has 3 Hf at 2.62 to 2.95 Å and 2 Te at 2.75 Å.", "No site between the atoms was calculated. Each cell was relaxed again after the Si had been pushed 0.3 Å off its place, so that no symmetry could hold it. That gained no more than 0.02 eV. A lower form may still have been missed. Zero-point motion and the entropy of vibrations are left out."]}, "run_times": {"this_property": ["Choice of a supercell: 2 s on 16 vCPUs (AMD EPYC).", "r²SCAN+rVV10 single point (8 atoms, 720 k-points): 20 s on 16 vCPUs (AMD EPYC).", "r²SCAN+rVV10 single point, 6 runs: from 19 s (8 atoms, 720 k-points) to 3.8 min (48 atoms, 120 k-points) on 16 vCPUs (AMD EPYC), summing to 14 min.", "r²SCAN+rVV10 relaxation in a fixed cell, 12 runs (48 atoms, 16 k-points): from 54 s (5 steps) to 2.9 min (10 steps) on 16 vCPUs (AMD EPYC), summing to 22 min.", "Together these used 9.6 vCPU-hours.", "Its runs, timed or not, include those on the perfect crystal, but not any shared ones behind its elements' energies and its competing phases."]}}